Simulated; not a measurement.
{"material": "amorphous Sb₂₂As₁₃P₁₀Se₅₅", "family": "selector and phase-change alloys", "design": {"base": "Se", "second": "P", "second_percent": 10, "third": "As", "third_percent": 13, "fourth": "Sb", "fourth_percent": 22}, "nominal_atomic_percent": {"As": 13.0, "P": 10.0, "Sb": 22.0, "Se": 55.0}, "method": "A learned potential (a NEP) cooled 6 melts of about 100 atoms (starting temperature 1200 K) at 0.7 K/ps, under 0.3 GPa, and another, PET-MAD, annealed them. r²SCAN+rVV10 then relaxed each glass's atoms and volume at 0 K. The melts were cooled under a load, which was chosen to bring six trial glasses near their measured densities. So fast a quench leaves more disorder than a real glass has, and the composition may really crystallise or unmix. VASP then calculated the cells in r²SCAN+rVV10 at one k-point, without spin. A cell counts as relaxed if no force is over 0.15 eV/Å. A learned potential proposes how the ions follow a strain or a field, and directions in which it slides are pinned. That can leave one cell's modulus a fifth too high. The moduli are Voigt's averages, an upper bound. Neighbours are counted within 0.4 Å of the sum of their covalent radii but not across four-membered rings, and their means are over the atoms. The mean bond length averages each kind of bond's median. The formation energy is from the elements' crystals and molecules, whose runs had their own cutoff and k-meshes, with no correction. The electrons' responses are plain r²SCAN's. The spectrum is of independent electrons on a finer mesh, with the empty bands raised by HSE06's shift. Tauc's line is fitted where α is 100,000 to 400,000 per cm. The index is at 1550 nm, from that spectrum alone. The index leaves out the defects' absorption, below the Tauc gap or under 0.25 eV in r²SCAN. A nearly gapless cell's index can be a fifth from the others'.", "check_against_measurements": {"summary": "Against measurements on chalcogenide films and glasses, this method's mean error, and its root-mean-square error in a change, were: density 3% low and 4% (32 cases, and 1 with no value); Young's modulus 14% low and 20% (32 cases); index 7% high and 11% (18 cases); dielectric constant κ 4% high and 24% (8 cases, and 2 with no value); Tauc gap 22% low and 29% (27 cases). Over amorphous materials of all sorts, they were 1% high and 2% for 50 bond lengths, and 1% high and 13% for 53 coordination numbers. Between like materials the Tauc gap did no better than predicting no change. There were too few cases to judge dielectric constant κ. No formation energy or thermal conductivity was compared.", "properties": {"density": {"bar": "met", "least_change_taken_as_resolved": "10%"}, "Young's modulus": {"bar": "missed, with an error in a change of 20%, against a bar of 13% and 44% for predicting no change", "least_change_taken_as_resolved": "22%"}, "refractive index": {"bar": "missed, with an error in a change of 11%, against a bar of 3.5% and 22% for predicting no change", "least_change_taken_as_resolved": "13%"}, "mean bond length": {"bar": "missed, with an error in a change of 2.7% among films, against a bar of 2% and 22% for predicting no change", "least_change_taken_as_resolved": "4%"}, "mean coordination number": {"bar": "missed, with an error in a change of 13% (15% among films), against a bar of 10% and 69% for predicting no change", "least_change_taken_as_resolved": "17%"}}, "failed": {"Tauc gap, between like materials": "an error in a change of 29%, against a bar of 9% and 24% for predicting no change"}}, "remarks": ["Tauc's line is fitted to the cells' mean r²SCAN spectrum of independent electrons, raised by that much, where α is 100,000 to 400,000 cm⁻¹."], "density_g_per_cm3": {"mean": 4.679, "standard_error": 0.028, "cells": 6}, "youngs_modulus_gpa": {"mean": 18.418, "standard_error": 0.696, "cells": 6}, "refractive_index": {"mean": 3.123, "standard_error": 0.023, "cells": 4}, "static_dielectric_constant": {"mean": 17.856, "standard_error": 0.917, "cells": 4}, "tauc_gap_ev": {"mean": 1.352, "standard_error": 0.048, "cells": 4}, "mean_coordination": {"mean": 2.493, "standard_error": 0.01, "cells": 6}, "mean_bond_length_angstrom": {"mean": 2.514, "standard_error": 0.002, "cells": 6}, "formation_energy_ev_per_atom": {"mean": -0.094, "standard_error": 0.004, "cells": 6}, "reuss_lower_bound_on_youngs_modulus_gpa": 16.154, "neighbours": {"As": {"As": {"number": 0.487, "median_distance_angstrom": 2.517}, "P": {"number": 0.346, "median_distance_angstrom": 2.377}, "Sb": {"number": 0.141, "median_distance_angstrom": 2.715}, "Se": {"number": 2.038, "median_distance_angstrom": 2.421}}, "P": {"As": {"number": 0.45, "median_distance_angstrom": 2.377}, "P": {"number": 0.7, "median_distance_angstrom": 2.228}, "Sb": {"number": 0.167, "median_distance_angstrom": 2.643}, "Se": {"number": 1.9, "median_distance_angstrom": 2.275}}, "Sb": {"As": {"number": 0.083, "median_distance_angstrom": 2.715}, "P": {"number": 0.076, "median_distance_angstrom": 2.643}, "Sb": {"number": 0.03, "median_distance_angstrom": 2.937}, "Se": {"number": 2.909, "median_distance_angstrom": 2.638}}, "Se": {"As": {"number": 0.482, "median_distance_angstrom": 2.421}, "P": {"number": 0.345, "median_distance_angstrom": 2.275}, "Sb": {"number": 1.164, "median_distance_angstrom": 2.638}}}, "spectrum": {"note": "Near and below the gap it includes the defect states that so fast a quench leaves.", "photon_energy_ev": [0.4, 0.9, 1.4, 1.9, 2.4, 2.9, 3.4, 3.9, 4.4], "epsilon_2": [0.0, 0.0, 0.462, 3.175, 6.629, 9.604, 11.512, 12.079, 11.525]}, "notes_on_the_results": {"remarks": ["HSE06's highest filled and lowest empty levels at Γ, which may be a defect's, lie 1.40, 1.17, 1.63, 1.44 eV apart in the cells. It puts the six levels on each side of the gap 0.43 eV further apart, on average, than r²SCAN does.", "The cells' own indices are 3.121, 3.167, 3.057, 3.144, and those cells' mean density is 4.704 g/cm³."]}, "run_times": ["melt and quench on a learned NEP in LAMMPS, and an anneal on PET-MAD-S 1.6, 6 runs (98 to 102 atoms): 1,083 to 1,347 s each on 4 vCPUs (AMD EPYC).", "r²SCAN+rVV10 relaxation in VASP, 6 runs (98 to 102 atoms): 519 to 1,763 s each on 16 vCPUs (AMD EPYC, Intel Xeon).", "r²SCAN response to a field in VASP, 4 runs (98 to 102 atoms): 1,287 to 3,943 s each on 16 vCPUs (AMD EPYC, Intel Xeon).", "r²SCAN+rVV10 force constants in VASP, 4 runs (98 to 102 atoms): 393 to 670 s each on 16 vCPUs (AMD EPYC, Intel Xeon).", "r²SCAN+rVV10 elastic constants in VASP, 6 runs (98 to 102 atoms): 600 to 1,139 s each on 16 vCPUs (AMD EPYC, Intel Xeon).", "HSE06 levels in VASP, 4 runs (98 to 102 atoms): 195 to 234 s each on 16 vCPUs (Intel Xeon).", "r²SCAN optical spectrum in VASP, 4 runs (98 to 102 atoms): 426 to 495 s each on 16 vCPUs (Intel Xeon)."]}